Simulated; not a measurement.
{"formula": "Sr3Ag11", "space_group": "Immm", "property": "plasma frequency and Fermi velocity", "method": {"name": "r²SCAN", "program": "The DFT code and BoltzTraP2 26.3.1", "known_error": "In our tests on 28 metals, its plasma frequencies missed the measured ones by 13% in the median and were mostly too high, most of all in the magnets Fe and FeSn, at 1.7 and 2.6 times the measured."}, "notes": ["BoltzTraP2 interpolated the bands from 2022 irreducible k-points. The sums over the Fermi surface are at 300 K, without spin–orbit coupling. The plasma frequency is Drude's, unscreened. All electrons are taken to have one mean free path λ, which isn't calculated. Correlations that make electrons heavier are left out."], "values": {"plasma_frequency_eV": 4.77, "rms_fermi_velocity_1e5_m_per_s": 8.0, "resistivity_times_mean_free_path_1e-16_ohm_m2": 18.2, "lowest_plasma_frequency_eV": 4.54, "highest_plasma_frequency_eV": 5.13, "resistivity_times_mean_free_path_along_best_axis_1e-16_ohm_m2": 15.8, "resistivity_times_mean_free_path_along_worst_axis_1e-16_ohm_m2": 19.9}, "structure": {"cell": {"a": 4.66, "b": 9.881, "c": 13.8}, "sites": [["Sr", "2a", 0, 0, 0], ["Sr", "4i", 0, 0, 0.3071], ["Ag", "2d", 0.5, 0, 0.5], ["Ag", "4h", 0, 0.205, 0.5], ["Ag", "8l", 0, 0.2787, 0.1231], ["Ag", "8l", 0, 0.3575, 0.3252]], "relaxed_in": "r²SCAN", "starting_structure": "a calculated one from the Open Quantum Materials Database"}, "ground_state": {"method": "r²SCAN", "program": "dft", "energy_above_hull_meV_per_atom": 22, "magnetic_order": "none"}, "notes_on_the_results": {"notes": ["The plasma frequency is 5.13 eV along a, 4.61 along c and 4.54 along b, with a root mean square of 4.77. On their own k-mesh, these sums have 0.31 states per eV and atom at the Fermi level.", "The resistivity times λ is 15.8 × 10⁻¹⁶ Ω m² along a, 19.5 along c and 19.9 along b, with a harmonic mean of 18.2."]}, "run_times": {"this_property": ["r²SCAN single point with band energies, 13 runs (14 atoms, 135 k-points): from 14 s (bands at 54 k-points) to 52 s (bands at 320 k-points) on 16 vCPUs (AMD EPYC), summing to 8.2 min.", "BoltzTraP2, band interpolation and Boltzmann transport, 5 runs (14 atoms): from 6 s (7 bands, 282 irreducible k-points) to 34 s (7 bands, 2,022 irreducible k-points) on 4 vCPUs (AMD EPYC), summing to 69 s.", "Together these used 2.3 vCPU-hours."]}}